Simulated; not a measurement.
{"fragment": "CO2", "formula": "CO2", "face": "NiSi₂(111)", "about": "Part of a network of reactions for the thermal atomic layer deposition of NiSi2 on itself. The slab was cut from the crystal at rev-vdW-DF2's lattice (a = 5.437 Å), and is 10.9 Å thick, with its lowest 50% of atoms held and Si outermost. In rev-vdW-DF2 it had the lowest surface energy of 18 endings of 9 low-index faces that aren't polar, each in its smallest cell, at chemical potentials midway between those of the film's equilibria with its two neighbouring solids. In rev-vdW-DF2's tests of this slab with Cl, CO and an adatom, a finer k-mesh than the energies' moved an energy of adsorption by up to 0.02 eV (2.5%), a wider cell (where the site was the same) by 0.009 eV (1.1%), and more held layers by 0.01 eV (1.2%), where the percentages are of those energies' mean size.", "method": "Plane-wave PAW DFT. rev-vdW-DF2 made the structures and vibrations, from starts that learned potentials proposed, and r²SCAN+rVV10, optB88-vdW and RPBE are single points on those structures. optB88-vdW is close kin to rev-vdW-DF2, so their agreement shows little, and RPBE has no dispersion, so it binds large fragments too weakly. A star marks what is adsorbed. Each fragment is alone in its cell on a clean face, where a film that grows is crowded and rough. Energies are electronic, with no zero-point energy unless they say so. The slab is Ni36Si72, with its lowest 54 atoms held, in a cell of 1.15 nm² by 27.5 Å, with a dipole correction. Its k-mesh is 2×2 shifted for structures and 3×3 shifted for energies, which are extrapolated from a Gaussian smearing of 0.2 eV. Each energy had a search for lower electronic states. rev-vdW-DF2's also tested for a magnet, and the other methods have spin only where it found one. Free molecules and solids were relaxed in rev-vdW-DF2 too, in cells and meshes of their own, and each method has one cutoff for them and the slab. Atoms count as bonded within 1.22 times the sum of their covalent radii plus 0.1 Å, and hollows of different stacking aren't told apart. Wavenumbers are with the slab held still, so by the reduced mass the stretch of a bond to one of its atoms is too low, by up to about half where that atom is much the lighter.", "search": "The learned potential PET-MAD relaxed 112 starts, which were made by docking it at random sites. It then tried 64 changes to the lowest. Another learned potential relaxed 144 more starts. DFT relaxed 5 of the proposed structures.", "known_errors": ["Against 9 binding energies of H, O and small molecules on Ru, Rh and Ir, derived from measurements, the mean absolute error was 0.33 eV (29% of the mean size) in rev-vdW-DF2, 0.49 (43%) in r²SCAN+rVV10, 0.33 (29%) in optB88-vdW and 0.29 (25%) in RPBE. In rev-vdW-DF2, all of them were too strong. RPBE's error is mostly that of NH₃ and two alkanes, which it binds too weakly or not at all. In rev-vdW-DF2, 7 differences between them of over 0.2 eV (0.61 on average) were 25% off, and 100% had the right sign. So rev-vdW-DF2 missed our pass mark (0.2 eV and 25%, with differences under 50% off and 85% right in sign). Trends between faces are barely tested. No measured case had a halogen, a precursor or a large ligand, or was on Mo or a compound.", "A random 75 early fragments were searched again, about three times as hard and from another seed. In rev-vdW-DF2 that found a state over 0.1 eV lower (3% of a mean formation energy) in 6 of them, by at most 0.8 eV. The larger ones among them had had about 50 to 65 starts on PET-MAD, where later ones have 112."], "adsorption_energy_eV": {"reaction": "CO2(g) → CO2*", "rev-vdW-DF2": -0.27, "r²SCAN+rVV10": -0.36, "optB88-vdW": -0.3, "RPBE": 0.54, "range": "0.90 eV, 245% of their mean size (0.09 eV without RPBE)", "signs": "differ, but only by RPBE's"}, "formation_energy_eV": {"reaction": "2 H2O(g) + CH4(g) → CO2* + 4 H2(g)", "rev-vdW-DF2": 1.71, "r²SCAN+rVV10": 1.97, "optB88-vdW": 1.58, "RPBE": 2.56, "range": "0.98 eV, 50% of their mean size (0.39 eV without RPBE)", "signs": "agree"}, "desorption": {"about": "Whole, by detailed balance with an ideal gas, assuming that every collision sticks with no barrier, on 15 sites a nm². It may react sooner. The adsorbate's atoms vibrate harmonically on a rigid slab, with imaginary modes and those under 50 cm⁻¹ raised to that, which understates the entropy of what is loosely bound.", "°C": [200, 300, 400], "rev-vdW-DF2_zero_point_change_on_adsorbing_eV": -0.01, "unbound_at_this_structure_or_too_weakly_bound_for_a_rate_in": ["rev-vdW-DF2", "r²SCAN+rVV10", "optB88-vdW", "RPBE"]}, "in_rev-vdW-DF2": {"bonded": "O to 1 Si (×2); C to 1 Ni and 1 Si", "bonds_to_the_slab_Å": {"O1–Si(s)": [1.75], "C2–Ni(s)": [1.99], "C2–Si(s)": [2.0], "O3–Si(s)": [1.75]}, "own_bonds_Å": {"O1–C2": 1.39, "C2–O3": 1.39}, "bader_charge_e": -2.11, "bader_charges_e": {"O1": -1.26, "C2": 0.41, "O3": -1.26}, "work_function_eV": {"clean": 4.74, "with_it": 5.08}, "d_band_centre_of_the_bonded_atoms_when_clean_eV": -2.67, "largest_move_of_a_slab_atom_Å": 0.29, "wavenumbers_cm-1": "180 234 318 434 497 527 654 931 995", "poses_and_their_eV_above_it_on_the_structures_mesh": [["O to 1 Si (×2); C to 1 Ni and 1 Si", 0.0], ["no bond to the slab", 0.07], ["O to 1 Si (×2); C to 1 Ni and 2 Si", 0.08]], "structure_Å": "O1 0.00 0.00 1.46; C2 -1.16 0.56 0.95; O3 -2.32 0.00 1.46; Si(s) 0.73 -0.70 0.03; Ni(s) -1.16 0.30 -1.02; Si(s) -1.16 2.39 0.16; Si(s) -3.05 -0.70 0.03"}, "run_times": ["a search for a fragment's poses with the learned potential PET-MAD (111 atoms): 896 s on 16 vCPUs (AMD EPYC).", "relaxations with a learned potential, and not DFT (111 atoms): 16 s on one shared H100.", "rev-vdW-DF2 relaxation of a slab, 6 runs (108 to 111 atoms): 33 to 358 s each on 16 vCPUs (AMD EPYC, Intel Xeon).", "rev-vdW-DF2 single point on a slab, with a search for lower electronic states, 4 runs (108 to 111 atoms): 26 to 444 s each on 16 vCPUs (AMD EPYC).", "r²SCAN+rVV10 single point on a slab, with a search for lower electronic states, 2 runs (108 to 111 atoms): 128 to 152 s each on 16 vCPUs (AMD EPYC).", "optB88-vdW single point on a slab, with a search for lower electronic states, 2 runs (108 to 111 atoms): 47 to 72 s each on 16 vCPUs (AMD EPYC).", "RPBE single point on a slab, with a search for lower electronic states, 2 runs (108 to 111 atoms): 39 to 45 s each on 16 vCPUs (AMD EPYC).", "rev-vdW-DF2 force constants of an adsorbate by finite differences in the DFT code (111 atoms): 235 s on 16 vCPUs (AMD EPYC)."]}